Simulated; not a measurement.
{"formula": "Fe2Rh5Ir", "space_group": "I4/mmm", "property": "altermagnetism and spin splitting", "method": {"name": "r²SCAN", "program": "dft", "known_error": "Its classing of a given order agreed with a second analysis for all 137 antiferromagnets in our tests, so it is as sure as the calculated order and structure."}, "notes": ["The values leave out spin–orbit coupling.", "The remaining notes are on the crystal's structure and ground state.", "r²SCAN puts the magnetic metals Cr, Fe and Co too low in energy beside many of their compounds, so one that has been made can seem unstable, most of all where that element is among its competing phases.", "r²SCAN can give a metal moments that are too large, or that the real one lacks, and can choose the wrong order."], "caution": "The crystal's structure or ground state is in some doubt; see the notes after the results.", "structure": {"cell": {"a": 5.343, "c": 7.571}, "sites": [["Fe", "4c", 0, 0.5, 0], ["Rh", "2a", 0, 0, 0], ["Rh", "8f", 0.25, 0.25, 0.25], ["Ir", "2b", 0, 0, 0.5]], "relaxed_in": "r²SCAN", "starting_structure": "a calculated one from the Alexandria database"}, "values": {"is_altermagnet": false, "largest_spin_moment_within_a_sphere_μB": 3.33, "best_other_order_less_best_altermagnet_meV_per_magnetic_atom": -252}, "ground_state": {"method": "r²SCAN", "program": "dft", "energy_above_hull_meV_per_atom": 32, "magnetic_order": "antiferromagnetic"}, "notes_on_the_results": {"notes": ["In the calculated order, spins are opposed in 1/3 of the Fe–Fe pairs at 3.78 Å and in half at 5.35 Å. The real crystal's pattern can be another.", "It isn't an altermagnet, since a translation takes one spin's atoms to the other's, which makes the two spins' bands the same at every k-point. Of the orders that were searched, the best altermagnet lies 252 meV per Fe higher. That compares the best order of each sort on the structure and k-points of the search's rougher runs, and so leaves out what each gains by relaxing.", "The remaining notes are on the crystal's structure and ground state.", "In its magnetic order, a distortion shifts atoms by up to 0.01 Å, which is averaged out in the structure that is given."]}}